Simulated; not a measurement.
{"formula": "Ba2MnO4", "space_group": "I4/mmm", "property": "lattice thermal conductivity", "of": {"temperature_K": 300}, "method": {"name": "the phonons' Boltzmann equation with three-phonon, four-phonon and isotope scattering but none by spins, and wave-like tunnelling between branches, on forces from r²SCAN+U", "program": "The DFT code, phono3py 4.13 and FourPhonon 1.3, with our own scripts for the force constants", "known_error": "In our test of r²SCAN near 300 K on 44 crystals that are bonded in three dimensions, it lay typically 13% above single crystals' measured values and 50% above polycrystals', and one in ten was off by a factor of 2. None of those was a metal or a magnet, or held hydrogen."}, "notes": ["The crystal is taken as perfectly ordered, and any mixing of its elements on one kind of site, as in a solid solution, would usually lower the conductivity, and greatly if their masses differ widely.", "The conductivity is a mean over directions, for the perfect lattice as it is at 0 K, whether or not that survives to this temperature.", "The force constants were fitted to the forces in 50 randomly displaced supercells, with Born charges found by perturbation theory with PBEsol+U, on the crystal as relaxed in that, with a U of 3.9 eV on Mn.", "The strongest bonds set the cubic forces' share, which says little of a loosely held atom.", "The carriers' medians are weighted by the heat that each mode carries, and that of the free path needn't be the product of the other two. These medians follow whichever modes still carry the heat, so more scattering can raise them.", "The carriers' speed along a direction is only its part that way, and the figures that name no direction are of the mean.", "Branches are counted from the lowest at each wavevector.", "The phonons' mesh has 1,690 wavevectors, and a listed mode's share of the heat is that of all its equivalent wavevectors together. The modes nearest Γ also stand for the longer waves that the mesh misses, so their shares, and those of the lowest frequencies, depend on the mesh.", "Tunnelling between branches is in the conductivity, and is left out of the shares of the heat and of the medians.", "The heat capacity and the diffusivity too are the vibrations' alone.", "Wavevectors q are in the reciprocal axes of the conventional cell.", "The remaining notes are on the crystal's structure and ground state.", "In our tests on oxides, the gap in r²SCAN with a U missed measured ones by 0.5 eV on average, and was about as often too wide as too narrow.", "r²SCAN+U can choose the wrong magnetic order, or give one to a crystal that really has none."], "caution": "The crystal's structure or ground state is in some doubt; see the notes after the results.", "values": {"conductivity_W_per_m_K": 5.9, "conductivity_by_axis_W_per_m_K": {"a": 7.4, "b": 7.4, "c": 2.9}, "isotopically_pure_conductivity_W_per_m_K": 5.9, "conductivity_in_100_nm_grains_W_per_m_K": 4.4, "conductivity_by_axis_within_one_100_nm_grain_W_per_m_K": {"a": 5.6, "b": 5.6, "c": 1.9}, "frequency_below_which_heat_is_carried_in_100_nm_grains_cm-1": {"50%": 86, "90%": 331}, "percent_of_heat_by_the_lowest_three_branches_in_100_nm_grains": 60, "lattice_thermal_diffusivity_mm2_per_s": 2.5, "isochoric_heat_capacity_MJ_per_m3_K": 2.38, "heat_carriers": {"median_free_path_nm": 20, "median_speed_km_per_s": 2.8, "median_lifetime_ps": 5.7, "percent_of_heat_capacity_that_carries_half_the_heat": 1.8}, "heat_carriers_along_the_best_direction": {"median_speed_km_per_s": 2.5, "median_lifetime_ps": 5.4, "percent_of_heat_capacity_that_carries_half_the_heat": 1.2}, "heat_carriers_along_the_worst_direction": {"median_speed_km_per_s": 2.2, "median_lifetime_ps": 11, "percent_of_heat_capacity_that_carries_half_the_heat": 0.23}, "frequency_below_which_heat_is_carried_cm-1": {"50%": 70, "90%": 293}, "percent_of_heat_by_frequency_cm-1": {"0 to 50": 33, "50 to 100": 35, "100 to 150": 11, "150 to 200": 3, "200 to 250": 5, "250 to 300": 4, "300 to 350": 3, "350 to 400": 3, "over 400": 3}, "percent_of_heat_by_branch": {"1": 30, "2": 26, "3": 13, "4": 3, "5": 4, "6": 2, "7 to 21": 21}, "modes_that_carry_the_most_heat": [{"branch": 1, "at": "q = (1/13, 0, 0)", "equivalent_wavevectors": 4, "frequency_cm-1": 16, "speed_km_per_s": 2.6, "lifetime_ps": 160, "percent_of_heat": 3.9}, {"branch": 2, "at": "q = (1/13, 0, 1/5)", "equivalent_wavevectors": 8, "frequency_cm-1": 28, "speed_km_per_s": 3.6, "lifetime_ps": 54, "percent_of_heat": 3.8}, {"branch": 2, "at": "q = (1/13, 0, 0)", "equivalent_wavevectors": 4, "frequency_cm-1": 26, "speed_km_per_s": 3.8, "lifetime_ps": 64, "percent_of_heat": 3.2}, {"branch": 3, "at": "q = (0, 0, 1/5)", "equivalent_wavevectors": 2, "frequency_cm-1": 26, "speed_km_per_s": 5.2, "lifetime_ps": 63, "percent_of_heat": 2.0}, {"branch": 2, "at": "q = (0, 0, 1/5)", "equivalent_wavevectors": 2, "frequency_cm-1": 11, "speed_km_per_s": 2.2, "lifetime_ps": 260, "percent_of_heat": 1.5}, {"branch": 1, "at": "q = (0, 0, 1/5)", "equivalent_wavevectors": 2, "frequency_cm-1": 11, "speed_km_per_s": 2.2, "lifetime_ps": 260, "percent_of_heat": 1.5}, {"branch": 1, "at": "q = (1/13, 0, 2/5)", "equivalent_wavevectors": 8, "frequency_cm-1": 34, "speed_km_per_s": 3.2, "lifetime_ps": 35, "percent_of_heat": 1.5}, {"branch": 1, "at": "q = (1/13, 1/13, 0)", "equivalent_wavevectors": 4, "frequency_cm-1": 23, "speed_km_per_s": 2.8, "lifetime_ps": 66, "percent_of_heat": 1.5}], "heat_capacity_weighted_anharmonic_linewidth_percent_of_frequency": 3.2, "cubic_forces_at_classical_thermal_displacements_percent_of_harmonic": 15, "four_phonon_percent_of_heat_carrying_phonons_scattering": 6, "tunnelling_percent_of_conductivity": 6}, "structure": {"cell": {"a": 3.93, "c": 13.259}, "sites": [["Ba", "4e", 0, 0, 0.356], ["Mn", "2a", 0, 0, 0], ["O", "4c", 0, 0.5, 0], ["O", "4e", 0, 0, 0.1451]], "relaxed_in": "r²SCAN+U (U = 1.7 eV on Mn)", "starting_structure": "a calculated one from the Materials Project"}, "ground_state": {"method": "r²SCAN+U", "program": "dft", "energy_above_hull_meV_per_atom": 27, "magnetic_order": "antiferromagnetic"}, "notes_on_the_results": {"notes": ["The forces are those of the antiferromagnetic state that was calculated, at 0 K. Its spins then have less symmetry than the crystal, so the fit averages the force constants over their domains, and misses the harmonic forces by 1.9%. Heat that the spins carry is left out, and so is their scattering of phonons. That scattering would lower the lattice's part, above all where the spins are disordered. In our test at 300 K, MnF₂, MnO and MnTe, and NiO and Fe₂O₃ with a U, came out at 0.7 to 1.4 times their measured conductivities, but Cr₂O₃ at 3.4 times.", "The conductivity would be 8% higher without four-phonon scattering, and 6% lower in the relaxation-time approximation.", "Our own correction for the longest sound waves, which phono3py's mesh samples poorly, gives 8% of the conductivity.", "The grains' walls are taken to scatter every phonon. The conductivity in grains includes 0.37 W/(m K) of tunnelling, which was calculated again with the walls' scattering added to the modes' widths. The values by axis within one grain include tunnelling.", "Tunnelling isn't calculated again for the mean values without four-phonon scattering and with one isotope of each element, but is held at 0.37 W/(m K).", "By the fitted force constants, the lowest optical mode at Γ is 104 cm⁻¹, moving the atoms mostly perpendicular to c, with 99% of its kinetic energy on Ba; and the lowest mode of the waves that double the cell, at the zone-boundary point q = (0, 0, 1), is 41 cm⁻¹, moving the atoms mostly perpendicular to c, with 64% of its kinetic energy on Ba, 22% on Mn and 14% on O. A mode can be low because its atoms are heavy, so these shares needn't show which atom is held most loosely. But a separate calculation by frozen waves gave 55 cm⁻¹ for the lowest optical mode at Γ. So at least one of the two calculations is off there, and the conductivity may be too.", "A separate calculation of its harmonic spectrum, by frozen waves, found no imaginary mode at its own wavevectors.", "The remaining notes are on the crystal's structure and ground state.", "Learned potentials relaxed some other structures of this formula and put them higher, and DFT didn't calculate them, so one may still be lower."]}, "run_times": {"this_property": ["Drawing of randomly displaced supercells: 1 s on 4 vCPUs (AMD EPYC).", "r²SCAN+U single point, 54 runs (spin-polarised): from 14 s (42 atoms, 12 k-points) to 58 s (70 atoms, 16 k-points) on 16 vCPUs (AMD EPYC), summing to 26 min.", "PBEsol+U single point, 14 runs (14 atoms, spin-polarised): from 4 s to 15 s (both of those: 36 k-points, light settings) on 4 vCPUs, summing to 2.1 min.", "PBEsol+U search for the lowest filling of the orbitals, 2 runs (14 atoms, 3×3×3 k-mesh, spin-polarised, light settings): 3 to 4 s each on 4 vCPUs.", "PBEsol+U relaxation (14 atoms, 120 k-points, spin-polarised, 6 steps): 16 s on 4 vCPUs (AMD EPYC 9R45).", "PBEsol+U single point with band energies, 3 runs (14 atoms, 200 k-points, spin-polarised): from 12 s (bands at 27 k-points) to 33 s (bands at 129 k-points) on 4 vCPUs, summing to 58 s.", "PBEsol+U DFPT permittivity and Born charges with their ground state (14 atoms, 200 k-points, 800-point k-mesh for the field's response in a reduced basis, 1,120-point k-mesh for the sum of the electric susceptibility, spin-polarised): 6.1 min on 16 vCPUs (AMD EPYC).", "phono3py and FourPhonon, phonon Boltzmann transport with three-phonon scattering and randomly sampled four-phonon processes, after a fit of force constants to given forces (7 atoms, 1,690 three-phonon q-points): 5.2 min on 16 vCPUs (AMD EPYC).", "Together these used 10 vCPU-hours."]}}